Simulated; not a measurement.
{"formula": "AlP", "crystal": "AlP", "space_group": "F-43m", "property": "how much a point defect lowers the lattice thermal conductivity", "of": {"defect": "Ti on Al's site", "site": "4a (0, 0, 0)", "charge": 1, "unpaired_electrons": 0, "guest's_distance_from_that_site_in_r²SCAN_Å": 0.01, "masses_amu": {"Ti": 47.9, "Al": 27.0}, "1e20_per_cm3_as_percent_of_the_atoms": 0.2}, "series": ["Defects on Al's site in AlP, at a charge of +1, as scatterers of heat", "Ti on Al's site in AlP, at each charge, as a scatterer of heat", "Ti on Al's site in different crystals, at a charge of +1, as a scatterer of heat"], "method": {"programs": "VASP 6.6.1 for the forces, phono3py 4.13 for three-phonon scattering and the Boltzmann equation, FourPhonon 1.3 for four-phonon scattering, and our own scripts for the sum over the three lowest branches, isotope scattering (by Tamura's formula), relaxations, force constants and T-matrix", "steps": ["The defect's spin and starting structure were taken from a separate search of ours in VASP, among several structures. By that search's energies in r²SCAN, set against HSE06's band edges, this is its stable charge for Fermi levels from 0 to 1.32 eV above the valence-band top, in a gap of 2.28 eV.", "It was relaxed in r²SCAN in supercells of 64 and 216 sites, and from r²SCAN's structure in HSE06 and in PBEsol in 64, each at that method's own lattice constants, in a uniform background charge. Since one k-point can distort a defect in the small supercell, r²SCAN relaxed it there with 4 symmetric ones, and the force that one alone then leaves was taken out of the other two methods' relaxations. Its distances and stretching constants are given for the large supercell in r²SCAN, and for the small one in the other two.", "In each of those, force constants were calculated for the guest and its first neighbours, and for any far-moved or spin-bearing atoms and their neighbours, by moves of ±0.02 Å, with symmetry used for equivalent atoms. In r²SCAN's small supercell that was done for the nearest 17 atoms, out to about the second neighbours, and every method takes the outer ones' part from there. HSE06 and PBEsol take the change from the small supercell to the large one from r²SCAN. Further out, to about 11 Å, the change in the force constants comes from the defect's strain and the pure crystal's third-order constants.", "Each phonon's rate of scattering is the T-matrix's, which holds to all orders for one defect in an endless crystal (after Mingo and others, 2010). It's averaged over the defect's orientations, multiplied by the concentration, and added to the phonon's other rates. A rate that is given for a frequency is a weighted mean over the phonons within about 12% of it, each scaled to it as the fourth power (or within about 20% and as the square, for the pure crystal's). So near a sharp resonance it can be far from the rate at that very frequency. Mass and bonds interfere, so their separate parts don't add up to the whole. A resonance here is a frequency at which one scattering channel's phase shift rises through an odd multiple of π/2, where that channel scatters as strongly as it can. It may be sharp or very broad, and is counted only if the shift goes on by at least 0.1π before it falls back. The shifts are found with the crystal's spectrum smoothed over about 0.2% of its highest frequency, so a resonance that needs a sharper feature of that spectrum, such as a flat band's edge, isn't counted. In 200 tests on coarser grids of frequencies and wavevectors, 96% gave the same result within 3%. In the others the lowest resonance moved by up to 60%, or was found on only one grid.", "The pure crystal was relaxed in each method, at 0 K and with no thermal expansion. HSE06's was relaxed in r²SCAN with the hybrid's change in the forces and stress added, as found in a supercell of 64 atoms.", "Its harmonic force constants come from moving each atom by ±0.02 Å, in r²SCAN in a supercell of 216 atoms. HSE06's and PBEsol's are those, plus the method's own difference from r²SCAN in 64 atoms. Each supercell has one k-point, away from Γ, and a cutoff of 420 eV. The dipoles' long-range part has VASP's Born charges in PBEsol, and the electronic permittivity in r²SCAN from our DFT code. It's multiplied by 1.00 in HSE06 and 0.90 in PBEsol, as fitted to their distant force constants.", "Its third- and fourth-order constants were fitted to the forces in small, randomly shaken supercells, in r²SCAN and in PBEsol. HSE06 has no fit of its own. It takes r²SCAN's, with the third order multiplied by 1.00, the ratio of the two methods' cubic forces in one shaken supercell.", "The conductivity is the lattice's alone, with three-phonon, four-phonon and natural isotope scattering, and is a mean over directions unless one is named. Relaxation times were summed over a mesh of 29,791 wavevectors, except in the three lowest branches, which our own script summed over 6,000 distinct ones that crowd towards Γ. There the three- and four-phonon rates are interpolated, with the three-phonon ones near Γ calculated on meshes two and four times as fine. For longer waves than were calculated, both are taken to fall as the square of the frequency. What the full solution of the Boltzmann equation adds to the relaxation times' result was taken from a mesh of 9,261 wavevectors, and the tunnelling between branches was added."], "known_error": "This method missed our pass mark against measurements at 300 K. For 11 impurities that give few free carriers, r²SCAN's added thermal resistivity is typically off by a factor of 1.6, either way, where the mark was 1.5. The worst three are off by 2.5 to 3, and the conductivity itself typically by 22%. Of 21 pairs of their samples that differ clearly, 15 are in the right order. A twelfth impurity gave no result. It's much worse for dopants that give free carriers. For five in Si, 3C-SiC and GaN, the measured added resistivity is typically four times r²SCAN's, and can be far more, probably because the carriers' own scattering is left out. So these values aren't those of a crystal with that many free carriers. The change in the force constants is cut off beyond the nearest atoms, in every method alike. Against r²SCAN's own forces for a frozen sound wave, on ten dopants, that put the bonds' part of the scattering off by about 10% in the middle of the acoustic band, and by a typical factor of 1.5 (2.7 at worst) at the lowest frequencies tested, either way. Against published calculations of 12 defects, r²SCAN's added resistivity is within 40% for nine. For three shallow dopants it's about two to four times smaller than theirs, which we haven't explained."}, "results": {"r²SCAN": {"mean_conductivity_at_300_K_without_free_carriers_W_per_m_K": {"pure": 107, "1e17 per cm³": 107, "1e18 per cm³": 106, "1e19 per cm³": 97.2, "1e20 per cm³": 61.3, "1e21 per cm³": 24.6}, "defects_per_cm3_that_lower_it_by": {"a tenth": 1.1e+19, "half": 1.5e+20}, "with_1e20_defects_per_cm3": {"fall_at_300_K_percent": 43, "added_thermal_resistivity_at_300_K_m_K_per_kW": 7.0, "conductivity_at_300_K_with_part_of_the_scattering_W_per_m_K": {"the change of mass alone": 85.8, "the change of the bonds alone": 69.8}, "other_conductivities_W_per_m_K": {"at 200 K": {"pure": 195, "with_defects": 89.5}, "at 400 K": {"pure": 73.8, "with_defects": 47.5}, "at 600 K": {"pure": 44.3, "with_defects": 32.8}, "with boundaries that limit free paths to 20 nm, at 300 K": {"pure": 14.5, "with_defects": 11.3}, "with boundaries that limit free paths to 100 nm, at 300 K": {"pure": 37.5, "with_defects": 23.4}, "with boundaries that limit free paths to 1000 nm, at 300 K": {"pure": 76.3, "with_defects": 41.1}}, "below_which_half_of_the_heat_is_carried_by_relaxation_times_at_300_K": {"frequency_THz": {"pure": 3.4}, "free_path_nm": {"pure": 190}}, "mean_scattering_rates_of_phonons_at_300_K_per_ns": {"1 THz": {"by_the_defects": 0.16, "by_their_mass_alone": 0.021, "by_their_bonds_alone": 0.14, "in_the_pure_crystal": 2.7}, "1.5 THz": {"by_the_defects": 0.91, "by_their_mass_alone": 0.13, "by_their_bonds_alone": 0.76, "in_the_pure_crystal": 5.5}, "2 THz": {"by_the_defects": 3.4, "by_their_mass_alone": 0.51, "by_their_bonds_alone": 2.7, "in_the_pure_crystal": 6.9}, "3 THz": {"by_the_defects": 45, "by_their_mass_alone": 6.6, "by_their_bonds_alone": 18, "in_the_pure_crystal": 25}, "4 THz": {"by_the_defects": 96, "by_their_mass_alone": 28, "by_their_bonds_alone": 55, "in_the_pure_crystal": 40}, "6 THz": {"by_the_defects": 65, "by_their_mass_alone": 18, "by_their_bonds_alone": 49, "in_the_pure_crystal": 56}}}, "lowest_resonance": "none up to 7.2 THz, below which over 90% of the pure crystal's heat is carried", "the_guest's_neighbours": [{"to": "4 P", "distance_Å": 2.39, "stretching_constant_eV_per_Å2": 8.1}], "Al's_neighbours_in_the_pure_crystal": [{"to": "4 P", "distance_Å": 2.37, "stretching_constant_eV_per_Å2": 6.3}], "principal_stiffnesses_against_moving_that_atom_alone_eV_per_Å2": {"Ti": [13.7, 13.7, 13.7], "Al in the pure crystal": [11.3, 11.3, 11.3]}}, "HSE06": {"mean_conductivity_at_300_K_without_free_carriers_W_per_m_K": {"pure": 107, "1e17 per cm³": 107, "1e18 per cm³": 106, "1e19 per cm³": 96.9, "1e20 per cm³": 61.3, "1e21 per cm³": 24.5}, "defects_per_cm3_that_lower_it_by": {"a tenth": 1.1e+19, "half": 1.5e+20}, "with_1e20_defects_per_cm3": {"fall_at_300_K_percent": 43, "added_thermal_resistivity_at_300_K_m_K_per_kW": 7.0, "conductivity_at_300_K_with_part_of_the_scattering_W_per_m_K": {"the change of mass alone": 85.9, "the change of the bonds alone": 69.7}, "other_conductivities_W_per_m_K": {"at 200 K": {"pure": 194, "with_defects": 89.4}, "at 400 K": {"pure": 73.2, "with_defects": 47.5}, "at 600 K": {"pure": 44.3, "with_defects": 32.9}, "with boundaries that limit free paths to 20 nm, at 300 K": {"pure": 14.3, "with_defects": 11.2}, "with boundaries that limit free paths to 100 nm, at 300 K": {"pure": 36.7, "with_defects": 23.1}, "with boundaries that limit free paths to 1000 nm, at 300 K": {"pure": 75.0, "with_defects": 40.9}}, "below_which_half_of_the_heat_is_carried_by_relaxation_times_at_300_K": {"frequency_THz": {"pure": 3.2}, "free_path_nm": {"pure": 220}}, "mean_scattering_rates_of_phonons_at_300_K_per_ns": {"1 THz": {"by_the_defects": 0.17, "by_their_mass_alone": 0.021, "by_their_bonds_alone": 0.15, "in_the_pure_crystal": 2.7}, "1.5 THz": {"by_the_defects": 0.99, "by_their_mass_alone": 0.13, "by_their_bonds_alone": 0.83, "in_the_pure_crystal": 5.5}, "2 THz": {"by_the_defects": 3.7, "by_their_mass_alone": 0.53, "by_their_bonds_alone": 2.9, "in_the_pure_crystal": 6.8}, "3 THz": {"by_the_defects": 51, "by_their_mass_alone": 7.3, "by_their_bonds_alone": 19, "in_the_pure_crystal": 24}, "4 THz": {"by_the_defects": 93, "by_their_mass_alone": 28, "by_their_bonds_alone": 55, "in_the_pure_crystal": 42}, "6 THz": {"by_the_defects": 63, "by_their_mass_alone": 18, "by_their_bonds_alone": 48, "in_the_pure_crystal": 55}}}, "lowest_resonance": "none up to 7.2 THz, below which over 90% of the pure crystal's heat is carried", "the_guest's_neighbours": [{"to": "4 P", "distance_Å": 2.39, "stretching_constant_eV_per_Å2": 8.1}], "Al's_neighbours_in_the_pure_crystal": [{"to": "4 P", "distance_Å": 2.37, "stretching_constant_eV_per_Å2": 6.5}], "principal_stiffnesses_against_moving_that_atom_alone_eV_per_Å2": {"Ti": [13.8, 13.8, 13.8], "Al in the pure crystal": [11.4, 11.4, 11.4]}}, "PBEsol": {"mean_conductivity_at_300_K_without_free_carriers_W_per_m_K": {"pure": 84.3, "1e17 per cm³": 84.2, "1e18 per cm³": 83.3, "1e19 per cm³": 76.2, "1e20 per cm³": 49.4, "1e21 per cm³": 20.8}, "defects_per_cm3_that_lower_it_by": {"a tenth": 1.1e+19, "half": 1.6e+20}, "with_1e20_defects_per_cm3": {"fall_at_300_K_percent": 41, "added_thermal_resistivity_at_300_K_m_K_per_kW": 8.4, "conductivity_at_300_K_with_part_of_the_scattering_W_per_m_K": {"the change of mass alone": 71.1, "the change of the bonds alone": 54.4}, "other_conductivities_W_per_m_K": {"at 200 K": {"pure": 153, "with_defects": 72.7}, "at 400 K": {"pure": 57.6, "with_defects": 37.9}, "at 600 K": {"pure": 34.6, "with_defects": 25.9}, "with boundaries that limit free paths to 20 nm, at 300 K": {"pure": 12.0, "with_defects": 9.38}, "with boundaries that limit free paths to 100 nm, at 300 K": {"pure": 28.6, "with_defects": 18.5}, "with boundaries that limit free paths to 1000 nm, at 300 K": {"pure": 57.2, "with_defects": 32.1}}, "below_which_half_of_the_heat_is_carried_by_relaxation_times_at_300_K": {"frequency_THz": {"pure": 2.6}, "free_path_nm": {"pure": 310}}, "mean_scattering_rates_of_phonons_at_300_K_per_ns": {"1 THz": {"by_the_defects": 0.29, "by_their_mass_alone": 0.027, "by_their_bonds_alone": 0.26, "in_the_pure_crystal": 3.0}, "1.5 THz": {"by_the_defects": 1.7, "by_their_mass_alone": 0.17, "by_their_bonds_alone": 1.5, "in_the_pure_crystal": 6.0}, "2 THz": {"by_the_defects": 6.9, "by_their_mass_alone": 0.74, "by_their_bonds_alone": 5.6, "in_the_pure_crystal": 7.8}, "3 THz": {"by_the_defects": 110, "by_their_mass_alone": 14, "by_their_bonds_alone": 50, "in_the_pure_crystal": 37}, "4 THz": {"by_the_defects": 86, "by_their_mass_alone": 24, "by_their_bonds_alone": 70, "in_the_pure_crystal": 71}, "6 THz": {"by_the_defects": 56, "by_their_mass_alone": 14, "by_their_bonds_alone": 48, "in_the_pure_crystal": 87}}}, "lowest_resonance": "none up to 6.7 THz, below which over 90% of the pure crystal's heat is carried", "the_guest's_neighbours": [{"to": "4 P", "distance_Å": 2.38, "stretching_constant_eV_per_Å2": 8.0}], "Al's_neighbours_in_the_pure_crystal": [{"to": "4 P", "distance_Å": 2.37, "stretching_constant_eV_per_Å2": 6.3}], "principal_stiffnesses_against_moving_that_atom_alone_eV_per_Å2": {"Ti": [13.3, 13.3, 13.3], "Al in the pure crystal": [10.8, 10.8, 10.8]}}}, "agreement": "At 300 K, 1e20 of these defects per cm³ lower the mean conductivity by 43% in r²SCAN, 43% in HSE06 and 41% in PBEsol. So the methods roughly agree on the added resistivity, whose largest value is 1.21 times the smallest. Beside that of the Al that it replaces, the guest's mean stiffness is 21% higher in r²SCAN, 21% higher in HSE06 and 23% higher in PBEsol. In every method the change of the bonds alone scatters more than that of mass. None of them has a resonance in the range that was searched.", "structure": {"host": {"cell_in_Å": {"r²SCAN": {"a": 5.473}, "HSE06": {"a": 5.47}, "PBEsol": {"a": 5.471}}, "sites_in_r²SCAN": [["Al", "4a", 0.0, 0.0, 0.0], ["P", "4c", 0.25, 0.25, 0.25]], "starting_structure": "a measured one from the Crystallography Open Database"}, "the_guest's_place_in_r²SCAN_as_fractions_of_the_cell": [0.001, 0.001, 0.999], "nearby_atoms_in_r²SCAN_in_Å_from_the_guest_with_x_along_a_and_y_in_the_plane_of_a_and_b": [["Ti", 0.0, 0.0, 0.0], ["P", 1.38, 1.38, 1.39], ["P", -1.39, 1.38, -1.38], ["P", 1.38, -1.39, -1.38], ["P", -1.38, -1.38, 1.38], ["Al", 2.76, 2.76, -0.02], ["Al", -2.76, -0.03, -2.76], ["Al", 0.02, 2.76, -2.76], ["Al", 2.76, -0.03, 2.76], ["Al", 2.76, -2.76, 0.03], ["Al", -0.03, -2.76, -2.76], ["Al", 2.76, 0.02, -2.76], ["Al", -2.76, 2.76, 0.03], ["Al", -0.03, 2.76, 2.76], ["Al", -2.76, -2.76, -0.02], ["Al", 0.02, -2.76, 2.76], ["Al", -2.76, 0.02, 2.76]]}, "notes": {"on all the methods": ["These values are for this defect alone, spread at random, with no clusters or precipitates. The higher concentrations may be far more than the crystal can dissolve.", "A charged defect comes with free carriers or with other defects that balance its charge, and their own scattering is left out, as is any heat that carriers conduct. For a shallow dopant, the free carriers can scatter more than the dopant does.", "The charge's pull on the ions is included only within the supercell. In 16 tests in r²SCAN, carrying it on to 11 Å by Coulomb's law typically raised the added resistivity by about 10% (from −4 to +21%), so it's probably a little low here, unless other charges screen that pull. The rates at the lowest frequencies typically rose by half, and at most nearly threefold, while some others fell. In 56 more tests it moved the lowest resonance by over 10% in about a tenth, and at most by a factor of two.", "Spin–orbit coupling is left out.", "In r²SCAN, the added resistivity at 1e20 per cm³ changes by 0.13% without the finest mesh of wavevectors, by relaxation times, and by 0.43% if the second neighbours' own force constants come from the strain alone.", "The pure crystal's own force constants and scattering rates were calculated once beforehand, in 86 core-hours, which the runs below leave out.", "VASP prints its BRMIX warning once in a charged cell's first, rough run, since that starts from neutral atoms' density. That one is harmless."]}, "run_times": ["r²SCAN relaxation in VASP, 2 runs (64 to 216 atoms): 223 to 863 s each on 32 vCPUs (AMD EPYC, Intel Xeon).", "r²SCAN relaxation in VASP (64 atoms): 56 s on 16 vCPUs (AMD EPYC).", "r²SCAN force constants in VASP (64 atoms): 482 s on 16 vCPUs (AMD EPYC).", "the change in the force constants, and the supercell's stability, 4 runs: 1 to 2 s each on 4 vCPUs (AMD EPYC, Intel Xeon).", "r²SCAN force constants in VASP, 2 runs (216 atoms): 1,392 to 5,213 s each on 32 vCPUs (AMD EPYC).", "the T-matrix, and the Boltzmann equation in phono3py, 3 runs: 307 to 406 s each on 16 vCPUs (AMD EPYC, Intel Xeon).", "the scattering's phase shifts, for any resonances, 3 runs: 61 to 85 s each on 16 vCPUs (AMD EPYC).", "HSE06 relaxation in VASP (64 atoms): 242 s on 16 vCPUs (Intel Xeon).", "HSE06 force constants in VASP (64 atoms): 1,117 s on 16 vCPUs (AMD EPYC).", "PBEsol relaxation in VASP (64 atoms): 45 s on 16 vCPUs (AMD EPYC).", "PBEsol force constants in VASP (64 atoms): 126 s on 16 vCPUs (AMD EPYC)."]}